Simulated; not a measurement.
{"formula": "PuCdSb2", "space_group": "P4/nmm", "property": "relaxed structure and formation energy", "method": {"name": "r²SCAN+rVV10", "program": "dft", "known_error": "On compounds of Pa to Cm in our tests, with or without rVV10, it missed over 50 measured formation enthalpies by 0.07 to 0.08 eV per atom and 147 volumes by 2.2% on average."}, "notes": ["A learned potential took the relaxation's first steps, and DFT finished it. No distortion of lower symmetry was looked for, except any that an order of spins or orbitals brings, so the crystal may be unstable against one.", "The values with spin–orbit coupling rest on a further run, with no atom moved and the spins started along c. All the others leave it out. With Pa to Cm we haven't tested the coupling's effect on the formation energy against measurement, and it can differ much between functionals and between programs.", "The hull is built from a list of measured and predicted phases of these elements, in the same method. Most of those were relaxed by a learned potential and then loosely by DFT, which in a few left the potential's cell as it was.", "In our tests the cohesive energies of Th to Cm missed by up to 1 eV per atom.", "The density takes Pu's mass number as 244.", "The states at the Fermi level are averaged over about 0.1 eV.", "A label such as Sb1 counts that element's sites, in the structure's order.", "Our list of phases has no other structure of this formula, so none was compared.", "A partly filled 5f shell has several states in r²SCAN, and a calculation can end in one that is up to 0.1 eV per atom above the lowest, with another gap and another ranking of the magnetic orders. In our tests, r²SCAN's volumes for metals with moments on plutonium ran from 6% too small to 10% too large.", "The moments on plutonium are the spins alone, without the orbital moment, which opposes the spin and is usually as large or larger. The real moments on plutonium, and their order, may be quite different, and in many such metals they vanish. With five 5f electrons plutonium's real moment is about 1 μB at most, and with six it is zero, so a larger spin here doesn't mean a larger real moment.", "Plutonium has no stable isotope, so this crystal is radioactive.", "DFT can miss strong correlation in the 5f bands of plutonium, so the real states at the Fermi level may be quite different.", "r²SCAN+rVV10 can give a metal moments that are too large, or that the real one lacks, and can choose the wrong order."], "caution": "Some of these results are doubtful; see the notes after them.", "values": {"formation_energy_eV_per_atom": -0.554, "energy_above_hull_meV_per_atom": 0, "cohesive_energy_eV_per_atom": 3.21, "band_gap_eV": 0.0, "states_at_fermi_level_per_eV_per_atom": 0.57, "unenhanced_sommerfeld_coefficient_mJ_per_K2_per_mol_of_atoms": 1.35, "density_g_per_cm3": 9.7, "volume_Å3_per_atom": 25.68, "magnetic_order": "antiferromagnetic", "kind_of_order_is_decided_in_this_method": true, "net_moment_μB_per_formula_unit": 0.0, "formation_energy_with_spin_orbit_eV_per_atom": -0.517, "band_gap_with_spin_orbit_eV": 0.0, "states_at_fermi_level_with_spin_orbit_per_eV_per_atom": 1.0, "dimensions_of_bonding": 3, "is_polar": false, "nearest_neighbours_Å": {"Cd–Sb": 3.01, "Sb–Sb": 3.12, "Pu–Sb": 3.22}, "neighbours": {"Pu": "8 Sb (4 at 3.22 and 4 at 3.28 Å) and 4 Cd at 3.60 Å [distorted cuboctahedron]", "Cd": "4 Sb at 3.01 Å, 4 Cd at 3.12 Å and 4 Pu at 3.60 Å", "Sb1": "4 Sb at 3.12 Å and 4 Pu at 3.28 Å", "Sb2": "4 Cd at 3.01 Å and 4 Pu at 3.22 Å"}, "lowest_mixture_of_other_formulas": [{"formula": "PuCd2Sb2", "space_group": "Cmcm", "share_of_atoms": 0.625, "formation_energy_eV_per_atom": -0.434, "structure_is_from": "OQMD"}, {"formula": "PuSb2", "space_group": "Cmce", "share_of_atoms": 0.375, "formation_energy_eV_per_atom": -0.715, "structure_is_from": "the Materials Project"}], "energy_above_that_mixture_meV_per_atom": -15}, "structure": {"origin_choice": 2, "cell": {"a": 4.417, "c": 10.53}, "sites": [["Pu", "2c", 0.25, 0.25, 0.2699], ["Cd", "2a", 0.75, 0.25, 0], ["Sb", "2b", 0.75, 0.25, 0.5], ["Sb", "2c", 0.25, 0.25, 0.8051]], "relaxed_in": "r²SCAN+rVV10", "before_relaxation": {"source": "a calculated one from the Alexandria database", "space_group": "P4/nmm", "origin_choice": 2, "cell": {"a": 4.412, "c": 10.588}, "sites": [["Pu", "2c", 0.25, 0.25, 0.2731], ["Cd", "2a", 0.75, 0.25, 0], ["Sb", "2b", 0.75, 0.25, 0.5], ["Sb", "2c", 0.25, 0.25, 0.7956]]}}, "notes_on_the_results": {"notes": ["The formation energy is relative to distorted δ-Pu (not its usual form, antiferromagnetic in r²SCAN+rVV10, unlike the real metal), hcp Cd and rhombohedral Sb.", "The relaxed crystal is itself among the listed phases, one from Alexandria.", "Spin–orbit coupling's change in the states at the Fermi level is so large that it may come from a sharp peak in the density of states, and is then unreliable."]}, "run_times": {"relaxation_and_ground_state": ["The learned potential PET-OMat, first guess at the structure, which DFT may not use (8 atoms): 11 s on 4 vCPUs (AMD EPYC).", "r²SCAN+rVV10 single point, 4 runs (8 atoms, spin-polarised): from 51 s to 93 s (both of those: 192 k-points, light settings) on 4 vCPUs (Intel Xeon), summing to 4.6 min.", "r²SCAN+rVV10 single point, 6 runs (spin-polarised): from 16 s (16 atoms, 96 k-points, light settings) to 97 s (16 atoms, 256 k-points) on 16 vCPUs, summing to 4.6 min.", "r²SCAN+rVV10 relaxation, 2 runs (spin-polarised): 86 s (8 atoms, 196 k-points, 5 steps) and 2.3 min (16 atoms, 98 k-points, 6 steps) on 16 vCPUs (Intel Xeon).", "r²SCAN+rVV10 single point with band energies (16 atoms, 256 k-points, bands at 75 k-points, spin-polarised): 99 s on 16 vCPUs (Intel Xeon).", "r²SCAN+rVV10 single point with density of states (16 atoms, 50 k-points, 400-point k-mesh for the density of states, spin-polarised): 53 s on 16 vCPUs (Intel Xeon).", "r²SCAN+rVV10+SOC single point with density of states (16 atoms, 50 k-points, 400-point k-mesh for the density of states): 26 min on 16 vCPUs (Intel Xeon).", "Together these used 10 vCPU-hours."]}}